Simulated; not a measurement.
{"formula": "Ba2YFe3O8", "space_group": "P4/mmm", "property": "Raman spectrum", "method": {"name": "harmonic modes at Γ, from force constants by displacements in r²SCAN+U", "program": "The DFT code, with our own scripts for the modes and their symmetries", "known_error": "In our tests on 11 magnets with a gap, ten of them with a U, half of 62 measured Raman lines were met within 1.2%, and nine in ten within 3.8%."}, "notes": ["Only a few kinds of bond are examined in naming a mode's motion, so it may also stretch others.", "Scattering by magnons is left out.", "The remaining notes are on the crystal's structure and ground state.", "In our tests on oxides, the gap in r²SCAN with a U missed measured ones by 0.5 eV on average, and was about as often too wide as too narrow.", "r²SCAN+U can choose the wrong magnetic order, or give one to a crystal that really has none."], "structure": {"cell": {"a": 3.924, "c": 11.835}, "sites": [["Ba", "2g", 0, 0, 0.3376], ["Y", "1a", 0, 0, 0], ["Fe", "1d", 0.5, 0.5, 0.5], ["Fe", "2h", 0.5, 0.5, 0.1599], ["O", "2e", 0, 0.5, 0.5], ["O", "2h", 0.5, 0.5, 0.3156], ["O", "4i", 0, 0.5, 0.1173]], "relaxed_in": "r²SCAN+U (U = 2.5 eV on Fe)", "starting_structure": "a calculated one from the Materials Project"}, "values": {"lines_allowed_by_symmetry": 10, "strongest_line_cm-1": null, "strongest_line_percent_of_area": null, "strongest_line_efficiency_1e-9_per_cm_per_sr": null, "total_efficiency_1e-9_per_cm_per_sr": null, "lines": [{"frequency_cm-1": 90, "symmetry": "Eg", "kinetic_energy_and_motion": "Ba 81%"}, {"frequency_cm-1": 138, "symmetry": "A1g", "kinetic_energy_and_motion": "Ba 89%"}, {"frequency_cm-1": 147, "symmetry": "Eg", "kinetic_energy_and_motion": "Fe 56%, O 26%, Ba 17%"}, {"frequency_cm-1": 219, "symmetry": "A1g", "kinetic_energy_and_motion": "Fe 70%, O 20%"}, {"frequency_cm-1": 293, "symmetry": "Eg", "kinetic_energy_and_motion": "O 99%"}, {"frequency_cm-1": 300, "symmetry": "Eg", "kinetic_energy_and_motion": "O 70%, Fe 30%; stretches Fe–O"}, {"frequency_cm-1": 360, "symmetry": "B1g", "kinetic_energy_and_motion": "O 100%"}, {"frequency_cm-1": 478, "symmetry": "A1g", "kinetic_energy_and_motion": "O 94%"}, {"frequency_cm-1": 487, "symmetry": "Eg", "kinetic_energy_and_motion": "O 98%; stretches Fe–O"}, {"frequency_cm-1": 684, "symmetry": "A1g", "kinetic_energy_and_motion": "O 83%, Fe 17%; stretches Fe–O"}], "optical_modes_by_where_symmetry_allows_them": {"Raman": "4A1g + B1g + 5Eg", "infrared": "6A2u + 8Eu", "neither Raman nor infrared": "2B2u"}}, "ground_state": {"method": "r²SCAN+U", "program": "dft", "energy_above_hull_meV_per_atom": 1, "magnetic_order": "antiferromagnetic"}, "notes_on_the_results": {"notes": ["The lines' areas aren't calculated. The DFT code gives a magnet's only in a GGA, and in PBEsol without a U this one has no gap, or almost none.", "A separate calculation of its harmonic spectrum, by frozen waves, found no imaginary mode at its own wavevectors."]}, "run_times": {"this_property": ["r²SCAN+U finite-difference Γ-point phonons with their ground state (28 atoms, 75 k-points, spin-polarised): 8.6 min on 16 vCPUs (AMD EPYC).", "PBEsol single point (28 atoms, 25 k-points, spin-polarised): 25 s on 4 vCPUs (AMD EPYC).", "Together these used 2.3 vCPU-hours."]}}